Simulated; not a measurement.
{"formula": "AlSiTe", "space_group": "R-3m", "property": "lattice thermal conductivity", "of": {"temperature_K": 300}, "method": {"name": "the phonons' Boltzmann equation with three-phonon, four-phonon and isotope scattering, and wave-like tunnelling between branches, on forces from r²SCAN+rVV10", "program": "The DFT code, phono3py 4.13 and FourPhonon 1.3, with our own scripts for the force constants", "known_error": "In our test of r²SCAN+rVV10 near 300 K on 14 crystals of layers or chains, and none of molecules, it was typically a factor of 1.4 from the measured value, and mostly too high."}, "notes": ["The conductivity is a mean over directions, for the perfect lattice as it is at 0 K, whether or not that survives to this temperature.", "The force constants were fitted to the forces in 124 randomly displaced supercells, with Born charges found by perturbation theory with r²SCAN.", "Across weak bonds the value is the least sure: in three layered crystals, other random supercells moved it by 11 to 24%, and the ratio of the best direction to the worst by up to 37%.", "The strongest bonds set the cubic forces' share, which says little of a loosely held atom.", "The carriers' medians are weighted by the heat that each mode carries, and that of the free path needn't be the product of the other two. These medians follow whichever modes still carry the heat, so more scattering can raise them.", "The carriers' speed along a direction is only its part that way, and the figures that name no direction are of the mean.", "Branches are counted from the lowest at each wavevector.", "The phonons' mesh has 2,025 wavevectors, and a listed mode's share of the heat is that of all its equivalent wavevectors together. The modes nearest Γ also stand for the longer waves that the mesh misses, so their shares, and those of the lowest frequencies, depend on the mesh.", "The grains' walls are taken to scatter every phonon. The values by axis within one grain include tunnelling.", "The crystal is taken as perfectly ordered, and any mixing of its elements on one kind of site, as in a solid solution, would usually lower the conductivity, and greatly if their masses differ widely.", "Wavevectors q are in the reciprocal axes of the conventional cell.", "The values leave out spin–orbit coupling.", "The remaining notes are on the crystal's structure and ground state.", "Without spin–orbit coupling, a narrow gap in r²SCAN+rVV10 of a compound of Sb, Te, Hg or Tl can be too wide as well as too narrow."], "caution": "Some of these results are doubtful; see the notes after them.", "values": {"conductivity_W_per_m_K": 22, "conductivity_by_axis_W_per_m_K": {"a": 32, "b": 32, "c": 2.2}, "isotopically_pure_conductivity_W_per_m_K": 24, "conductivity_in_100_nm_grains_W_per_m_K": 10, "conductivity_by_axis_within_one_100_nm_grain_W_per_m_K": {"a": 15, "b": 15, "c": 0.91}, "frequency_below_which_heat_is_carried_in_100_nm_grains_cm-1": {"50%": 86, "90%": 194}, "percent_of_heat_by_the_lowest_three_branches_in_100_nm_grains": 37, "lattice_thermal_diffusivity_mm2_per_s": 16, "isochoric_heat_capacity_MJ_per_m3_K": 1.34, "heat_carriers": {"median_free_path_nm": 100, "median_speed_km_per_s": 2.5, "median_lifetime_ps": 53, "percent_of_heat_capacity_that_carries_half_the_heat": 3.8}, "heat_carriers_along_the_best_direction": {"median_speed_km_per_s": 2.1, "median_lifetime_ps": 51, "percent_of_heat_capacity_that_carries_half_the_heat": 2.4}, "heat_carriers_along_the_worst_direction": {"median_speed_km_per_s": 0.79, "median_lifetime_ps": 86, "percent_of_heat_capacity_that_carries_half_the_heat": 0.23}, "frequency_below_which_heat_is_carried_cm-1": {"50%": 59, "90%": 168}, "percent_of_heat_by_frequency_cm-1": {"0 to 20": 5, "20 to 40": 25, "40 to 60": 21, "60 to 80": 13, "80 to 100": 10, "100 to 120": 5, "120 to 140": 4, "140 to 160": 5, "160 to 180": 4, "180 to 200": 3, "over 200": 5}, "percent_of_heat_by_branch": {"1": 13, "2": 23, "3": 19, "4": 10, "5": 8, "6": 4, "7 to 18": 24}, "modes_that_carry_the_most_heat": [{"branch": 3, "at": "q = (1/15, 0, 0)", "equivalent_wavevectors": 6, "frequency_cm-1": 32, "speed_km_per_s": 4.7, "lifetime_ps": 170, "percent_of_heat": 3.1}, {"branch": 2, "at": "q = (1/15, 0, 0)", "equivalent_wavevectors": 6, "frequency_cm-1": 20, "speed_km_per_s": 2.9, "lifetime_ps": 390, "percent_of_heat": 2.7}, {"branch": 3, "at": "q = (1/15, 0, 1/3)", "equivalent_wavevectors": 6, "frequency_cm-1": 33, "speed_km_per_s": 4.6, "lifetime_ps": 150, "percent_of_heat": 2.2}, {"branch": 2, "at": "q = (0, 1/15, 1/3)", "equivalent_wavevectors": 6, "frequency_cm-1": 20, "speed_km_per_s": 2.8, "lifetime_ps": 340, "percent_of_heat": 1.9}, {"branch": 3, "at": "q = (0, 1/15, 1/3)", "equivalent_wavevectors": 6, "frequency_cm-1": 33, "speed_km_per_s": 4.6, "lifetime_ps": 120, "percent_of_heat": 1.7}, {"branch": 2, "at": "q = (1/15, 0, 1/3)", "equivalent_wavevectors": 6, "frequency_cm-1": 21, "speed_km_per_s": 2.9, "lifetime_ps": 240, "percent_of_heat": 1.4}, {"branch": 2, "at": "q = (1/15, 1/15, 1/3)", "equivalent_wavevectors": 12, "frequency_cm-1": 36, "speed_km_per_s": 3.1, "lifetime_ps": 110, "percent_of_heat": 1.0}, {"branch": 3, "at": "q = (1/15, 0, 2/3)", "equivalent_wavevectors": 6, "frequency_cm-1": 34, "speed_km_per_s": 4.3, "lifetime_ps": 100, "percent_of_heat": 1.0}], "heat_capacity_weighted_anharmonic_linewidth_percent_of_frequency": 0.48, "cubic_forces_at_classical_thermal_displacements_percent_of_harmonic": 16, "four_phonon_percent_of_heat_carrying_phonons_scattering": 8, "tunnelling_percent_of_conductivity": 0}, "structure": {"cell": {"a": 3.993, "c": 35.346}, "sites": [["Al", "6c", 0, 0, 0.2458], ["Si", "6c", 0, 0, 0.177], ["Te", "6c", 0, 0, 0.3842]], "relaxed_in": "r²SCAN+rVV10", "starting_structure": "a calculated one, made by putting other elements into a structure from the Materials Project or the Crystallography Open Database and relaxing it with the learned potential PET-OMat"}, "ground_state": {"method": "r²SCAN+rVV10", "program": "dft", "energy_above_hull_meV_per_atom": 0, "magnetic_order": "none"}, "notes_on_the_results": {"notes": ["The conductivity would be 10% higher without four-phonon scattering, and 11% lower in the relaxation-time approximation.", "Our own correction for the longest sound waves, which phono3py's mesh samples poorly, gives 7% of the conductivity.", "By the fitted force constants, the lowest optical mode at Γ is 45 cm⁻¹, moving the atoms mostly perpendicular to c, with 85% of its kinetic energy on Te and 15% on Al; and the lowest mode of the waves that double the cell, at q = (0, 0, 3/2), is 18 cm⁻¹, moving the atoms mostly perpendicular to c, with 69% of its kinetic energy on Te, 16% on Si and 15% on Al. Under 40 cm⁻¹ the fit can be off by tens of cm⁻¹, and can hide a weak instability. A mode can be low because its atoms are heavy, so these shares needn't show which atom is held most loosely.", "A separate calculation of its harmonic spectrum, by frozen waves, found no imaginary mode at its own wavevectors."]}, "run_times": {"this_property": ["Drawing of randomly displaced supercells: 1 s on 4 vCPUs (Intel Xeon).", "r²SCAN+rVV10 single point, 96 runs: from 6 s (24 atoms, 12 k-points) to 14 s (30 atoms, 24 k-points) on 16 vCPUs (AMD EPYC), summing to 13 min.", "r²SCAN+rVV10 single point, 32 runs: from 9 s (18 atoms, 16 k-points) to 16 s (18 atoms, 18 k-points) on 4 vCPUs (AMD EPYC), summing to 6.3 min.", "r²SCAN DFPT permittivity and Born charges with their ground state (6 atoms, 98 k-points, 392-point k-mesh for the density and further k-points of its own for the field's response): 31 s on 4 vCPUs (Intel Xeon 6975P-C).", "phono3py and FourPhonon, phonon Boltzmann transport with three-phonon scattering and randomly sampled four-phonon processes, after a fit of force constants to given forces (6 atoms, 2,025 three-phonon q-points): 4.5 min on 16 vCPUs (AMD EPYC).", "Together these used 5.1 vCPU-hours."]}}